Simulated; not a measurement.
{"formula": "Sc2V3O8", "space_group": "P-1", "property": "surface energy and band edges", "of": {"face": "(0 1 0)", "termination": "O, with O at 0.14 Å and ScV at 0.57 Å beneath it as cut"}, "method": {"name": "r²SCAN+U (U = 1 eV on V) on a slab, with HSE06 for the band edges that are marked so", "program": "dft", "known_error": "Magnets with a gap are untested, and on ten faces of other crystals ionisation energies were on average 0.8 eV too low in r²SCAN and 0.4 eV off in HSE06, and up to 1.7 and 1.1 too low. No slab in those tests had a U."}, "notes": ["The slab was started in the crystal's magnetic order, and no other was tried at the face.", "The band edges are the crystal's own, and leave out the face's states in the gap.", "The moments are sizes, for each element's outermost atoms, however deep those lie. Each is within a sphere whose radius is about 0.4 of its atom's shortest bond, so a change in that bond at the face changes the value by that alone.", "The cut breaks 7.0 Sc–O (2.08 Å) and 7.0 V–O (1.99 Å) bonds per nm², for the two new faces together.", "The slab is bare and stoichiometric. A learned potential (PET-OMat) chose its cut and starting positions, from which r²SCAN+U relaxed it, with its middle held. A reconstruction may have been missed.", "The remaining notes are on the crystal's structure and ground state.", "In our tests on oxides, the gap in r²SCAN with a U missed measured ones by 0.5 eV on average, and was about as often too wide as too narrow.", "r²SCAN+U can choose the wrong magnetic order, or give one to a crystal that really has none.", "With a U, an order of the d orbitals can distort a crystal far more than it really does."], "caution": "Some of these results are doubtful; see the notes after them.", "structure": {"cell": {"a": 4.982, "b": 5.752, "c": 6.01, "alpha": 118.34, "beta": 107.87, "gamma": 90.22}, "sites": [["Sc", "2i", 0.1648, 0.7304, 0.4632], ["V", "1a", 0, 0, 0], ["V", "2i", 0.4979, 0.7362, 0.0091], ["O", "2i", 0.0917, 0.1136, 0.7626], ["O", "2i", 0.0919, 0.6477, 0.7621], ["O", "2i", 0.4139, 0.6191, 0.2195], ["O", "2i", 0.4313, 0.1157, 0.2154]], "relaxed_in": "r²SCAN+U (U = 1 eV on V)", "starting_structure": "a calculated one from the Alexandria database", "slab": {"atoms": 130, "thickness_A": 24.9, "surface_cell": {"a": 6.52, "b": 8.91, "gamma": 101.2}}}, "values": {"surface_energy_J_per_m2": 1.25, "ionisation_energy_eV": 4.51, "electron_affinity_eV": 3.42, "ionisation_energy_hse06_eV": 4.92, "electron_affinity_hse06_eV": 2.9, "gap_at_face_eV": 0.84, "filled_surface_states_above_valence_top_eV": 0.24, "tensile_surface_stress_averaged_over_directions_N_per_m": 1.5, "outer_atoms_move_out_from_slab_middle_A": {"O": 0.08}, "moment_within_spheres_of_topmost_atoms_μB": {"V": 0.67}, "their_moment_within_spheres_in_the_crystal_μB": {"V": 1.1}}, "ground_state": {"method": "r²SCAN+U", "program": "dft", "energy_above_hull_meV_per_atom": 9, "magnetic_order": "antiferromagnetic"}, "notes_on_the_results": {"notes": ["In HSE06 the crystal and the slab may have their open shells in different states, so its band edges are less sure.", "The surface stress isn't converged with thickness: a thinner slab gives 1.1 N/m.", "In the slab's middle, the orbitals that have a U started from the crystal's own filling. Near its faces they went on from a thinner slab's, which had started from that too. The free atoms were slightly shaken. Some or all of the outer V ions ended in another filling than the crystal's. The outer ions' other fillings weren't searched, and one may lie lower.", "The remaining notes are on the crystal's structure and ground state.", "The crystal's relaxation began in space group C2/m with 13 atoms in the primitive cell, and didn't keep that symmetry.", "Against the structure on which the magnetic orders were first compared, the lowest one's relaxation shifts atoms by up to 0.06 Å."]}, "run_times": {"this_property": ["The learned potential PET-OMat, first guess at the structure, which DFT may not use (26 atoms): 12 s on 4 vCPUs (AMD EPYC).", "The learned potential PET-OMat, screening and relaxations of candidate slabs, 4 runs: from 1.7 min (at most 96 atoms, 1 face) to 8.7 min (at most 200 atoms, 7 faces) on 16 vCPUs (AMD EPYC), summing to 18 min.", "r²SCAN+U relaxation in a fixed cell, 12 runs (spin-polarised): from 52 s (26 atoms, 45 k-points, 7 steps) to 14 min (130 atoms, 12 k-points, cell with vacuum, 9 steps) on 16 vCPUs (AMD EPYC), summing to 70 min.", "r²SCAN+U single point, 15 runs (spin-polarised): from 11 s (26 atoms, 60 k-points) to 8.5 min (130 atoms, 20 k-points, cell with vacuum) on 16 vCPUs (AMD EPYC), summing to 32 min.", "r²SCAN+U single point with band energies, 4 runs (spin-polarised): from 9 s (26 atoms, 30 k-points, bands at 1 k-point) to 12 min (130 atoms, 20 k-points, bands at 20 k-points, cell with vacuum) on 16 vCPUs (AMD EPYC), summing to 33 min.", "HSE06 single point with band energies (26 atoms, 30 k-points, bands at 3 k-points, spin-polarised): 76 s on 16 vCPUs (AMD EPYC).", "HSE06 single point, 3 runs (78 atoms, spin-polarised, cell with vacuum): from 2.2 h (6 k-points) to 4.1 h (9 k-points) on 32 vCPUs (AMD EPYC), summing to 8.7 h.", "HSE06 single point, with its SCF unconverged (78 atoms, 9 k-points, spin-polarised, cell with vacuum): 11 min on 32 vCPUs (AMD EPYC).", "Together these used 326 vCPU-hours.", "These runs were for 3 cuts of its faces together."]}}